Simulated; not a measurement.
{"formula": "Ba2InSbP", "space_group": "P2_1/m", "property": "band gap", "method": {"name": "HSE06, without phonons or spin–orbit coupling", "program": "dft", "known_error": "In our tests HSE06 closed several narrow gaps, of up to 0.3 eV, and an optical one of 0.75 eV. A zero can also be false where the real crystal has a lower symmetry."}, "caution": "The crystal's structure or ground state is in some doubt; see the notes after the results.", "values": {"band_gap_eV": 0.0, "band_gap_with_spin_orbit_eV": null}, "structure": {"cell": {"a": 7.923, "b": 4.623, "c": 10.409, "beta": 107.66}, "sites": [["Ba", "2e", 0.2008, 0.25, 0.393], ["Ba", "2e", 0.2273, 0.25, 0.9773], ["In", "2e", 0.5081, 0.25, 0.7709], ["Sb", "2e", 0.7056, 0.25, 0.3165], ["P", "2e", 0.8341, 0.25, 0.8181]], "relaxed_in": "r²SCAN+rVV10", "starting_structure": "a calculated one from the Alexandria database"}, "ground_state": {"method": "r²SCAN+rVV10", "program": "dft", "energy_above_hull_meV_per_atom": 100, "band_gap_eV": 0.0, "band_gap_with_spin_orbit_eV": 0.0, "magnetic_order": "none"}, "notes_on_the_results": {"notes": ["HSE06 with spin–orbit coupling wasn't run, since so plain a metal would have no gap with it either.", "The remaining notes are on the crystal's structure and ground state.", "Started from a learned potential's guess instead, DFT relaxes the crystal into another form, with space group P2_1/m and 35.57 Å³ per atom, which is 21 meV per atom lower, and which the energy above the hull doesn't count."]}, "run_times": {"this_property": ["HSE06 single point with band energies (10 atoms, 50 k-points, bands at 10 k-points): 25 s on 16 vCPUs (AMD EPYC)."]}}